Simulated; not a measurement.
{"material": "amorphous Hf₆₆Ba₂₂Al₁₂ oxide", "family": "amorphous high-κ oxides", "design": {"base": "Hf", "second": "Ba", "second_percent": 22, "third": "Al", "third_percent": 12, "fourth": null, "fourth_percent": 0, "nitrogen": 0}, "nominal_atomic_percent": {"Al": 4.41, "Ba": 8.09, "Hf": 24.26, "O": 63.24}, "method": "The learned potential PET-MAD-S 1.6 cooled 6 melts of about 99 atoms (starting temperature 4300 to 4500 K) at 94 to 99 K/ps, with its pressure corrected to DFT's, to 45% of their starting temperature, and then to 300 K in a few ps. r²SCAN+rVV10 then relaxed each glass's atoms and volume at 0 K. Springs kept the hot anions from pairing. So fast a quench leaves more disorder than a real glass has, and the composition may really crystallise or unmix. VASP then calculated the cells in r²SCAN+rVV10 at one k-point, without spin. A cell counts as relaxed if no force is over 0.15 eV/Å. A learned potential proposes how the ions follow a strain or a field, and directions in which it slides are pinned. That can leave one cell's modulus a fifth too high. The moduli are Voigt's averages, an upper bound. Neighbours are counted within 1.32 times the cation's usual distance to its three nearest anions, and their means are over the cations. The mean bond length averages each kind of bond's median. The formation energy is from the elements' crystals and molecules, whose runs had their own cutoff and k-meshes, with no correction. The electrons' responses are plain r²SCAN's. The spectrum is of independent electrons on a finer mesh, with the empty bands raised by HSE06's shift. Tauc's line is fitted where α is 30,000 to 200,000 per cm, and no gap is given where it ends well below the cells' lowest transitions. The index is at 633 nm, from ε∞ in a finite field, with that spectrum's dispersion.", "check_against_measurements": {"summary": "Against measurements on dense films and bulk glasses of oxides and oxynitrides, this method's mean error, and its root-mean-square error in a change, were: density 1% low and 5% (45 cases); Young's modulus 18% low and 21% (29 cases); index 1% high and 3% (34 cases); dielectric constant κ 3% low and 37% (76 cases); Tauc gap 13% low and 23% (31 cases, and 1 with no value). Over amorphous materials of all sorts, they were 1% high and 2% for 50 bond lengths, and 1% high and 13% for 53 coordination numbers. No formation energy or thermal conductivity was compared.", "properties": {"density": {"bar": "met", "least_change_taken_as_resolved": "12%"}, "Young's modulus": {"bar": "missed, with an error in a change of 21% (23% among films), against a bar of 11% and 64% for predicting no change", "least_change_taken_as_resolved": "26%"}, "refractive index": {"bar": "missed, with an error in a change of 4.1% among films, against a bar of 3.5% and 19% for predicting no change", "least_change_taken_as_resolved": "7%"}, "dielectric constant κ": {"bar": "missed, with an error in a change of 37% (45% among films), against a bar of 15% and 90% for predicting no change", "least_change_taken_as_resolved": "57%"}, "Tauc gap": {"bar": "missed, with an error in a change of 23%, against a bar of 9% and 39% for predicting no change", "least_change_taken_as_resolved": "26%"}, "mean bond length": {"bar": "missed, with an error in a change of 2.7% among films, against a bar of 2% and 22% for predicting no change", "least_change_taken_as_resolved": "4%"}, "mean coordination number": {"bar": "missed, with an error in a change of 13% (15% among films), against a bar of 10% and 69% for predicting no change", "least_change_taken_as_resolved": "17%"}}}, "density_g_per_cm3": {"mean": 7.493, "standard_error": 0.136, "cells": 6}, "youngs_modulus_gpa": {"mean": 92.535, "standard_error": 7.439, "cells": 5}, "refractive_index": {"mean": 1.934, "standard_error": 0.026, "cells": 4}, "static_dielectric_constant": {"mean": 15.191, "standard_error": 1.043, "cells": 4}, "tauc_gap_ev": {"mean": 5.664, "standard_error": 0.046, "cells": 4}, "mean_coordination": {"mean": 6.142, "standard_error": 0.08, "cells": 6}, "mean_bond_length_angstrom": {"mean": 2.26, "standard_error": 0.009, "cells": 6}, "formation_energy_ev_per_atom": {"mean": -3.593, "standard_error": 0.011, "cells": 6}, "reuss_lower_bound_on_youngs_modulus_gpa": 79.284, "neighbours": {"Al": {"O": {"number": 4.231, "median_distance_angstrom": 1.776}}, "Ba": {"O": {"number": 7.75, "median_distance_angstrom": 2.8}}, "Hf": {"O": {"number": 5.951, "median_distance_angstrom": 2.088}}, "O": {"Al": {"number": 0.293, "median_distance_angstrom": 1.776}, "Ba": {"number": 0.992, "median_distance_angstrom": 2.8}, "Hf": {"number": 2.285, "median_distance_angstrom": 2.088}}}, "spectrum": {"note": "Near and below the gap it includes the defect states that so fast a quench leaves.", "photon_energy_ev": [4.7, 5.2, 5.7, 6.2, 6.7, 7.2, 7.7, 8.2, 8.7], "epsilon_2": [0.0, 0.003, 0.041, 0.357, 1.223, 2.525, 3.76, 4.489, 4.656]}, "notes_on_the_results": {"remarks": ["Cell 6 gave no elastic constants. They came out unstable, which this method's noise can cause.", "HSE06's highest filled and lowest empty levels at Γ, which may be a defect's, lie 5.18, 5.05, 5.43, 5.52 eV apart in the cells. It puts the six levels on each side of the gap 1.07 eV further apart, on average, than r²SCAN does.", "Tauc's line is fitted to the cells' mean r²SCAN spectrum of independent electrons, raised by that much, where α is 30,000 to 200,000 cm⁻¹. α first reaches 10,000 cm⁻¹ at 5.85 eV and 100,000 cm⁻¹ at 6.50 eV.", "The cells' own indices are 1.932, 1.861, 1.977, 1.964, and those cells' mean density is 7.505 g/cm³."]}, "run_times": ["melt and quench on the learned potential PET-MAD-S 1.6 (with VASP's single points, to correct its pressure), 6 runs (98 to 103 atoms): 6,287 to 7,552 s each on 4 vCPUs (AMD EPYC).", "r²SCAN+rVV10 relaxation in VASP, 6 runs (98 to 103 atoms): 412 to 1,715 s each on 16 vCPUs (AMD EPYC, Intel Xeon).", "r²SCAN response to a field in VASP, 4 runs (98 to 103 atoms): 786 to 3,692 s each on 16 vCPUs (AMD EPYC, Intel Xeon).", "r²SCAN+rVV10 force constants in VASP, 4 runs (98 to 103 atoms): 591 to 1,245 s each on 16 vCPUs (Intel Xeon).", "r²SCAN+rVV10 elastic constants in VASP, 5 runs (98 to 103 atoms): 779 to 2,146 s each on 16 vCPUs (AMD EPYC, Intel Xeon).", "HSE06 levels in VASP, 4 runs (98 to 103 atoms): 287 to 477 s each on 16 vCPUs (AMD EPYC, Intel Xeon).", "r²SCAN optical spectrum in VASP, 4 runs (98 to 103 atoms): 766 to 1,130 s each on 16 vCPUs (AMD EPYC).", "r²SCAN+rVV10 elastic constants in VASP, with no result: 1,527 s on 16 vCPUs (Intel Xeon)."]}